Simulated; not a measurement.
{"formula": "Ca2La3Mg3", "space_group": "Immm", "property": "relaxed structure and formation energy", "method": {"name": "r²SCAN", "program": "our DFT code", "known_error": "On alloys and other crystals with few anions or none in our tests, it missed measured formation enthalpies by 0.05 eV per atom and volumes by 1.5% on average. Its competing phases and elements may have used any of our builds. Put on one zero, their energies agreed within 0.13 meV per atom in nine of ten, but about one magnetic run in fifty ended in another state."}, "notes": ["A learned potential took the relaxation's first steps, and DFT finished it. No distortion of lower symmetry was looked for, except any that an order of spins or orbitals brings, so the crystal may be unstable against one.", "The hull is built from a list of measured and predicted phases of these elements, in the same method. Most of those were relaxed by a learned potential and then loosely by DFT, which in a few left the potential's cell as it was.", "The states at the Fermi level are averaged over about 0.1 eV.", "A label such as La1 counts that element's sites, in the structure's order.", "The formation energy is relative to fcc Ca, double hcp La and hcp Mg.", "Our list of phases has no other structure of this formula, so none was compared.", "r²SCAN can give a metal moments that are too large, or that the real one lacks, and can choose the wrong order."], "caution": "Some of these results are doubtful; see the notes after them.", "structure": {"cell": {"a": 3.969, "b": 5.799, "c": 23.758}, "sites": [["Ca", "4i", 0, 0, 0.2335], ["La", "2a", 0, 0, 0], ["La", "4j", 0.5, 0, 0.3819], ["Mg", "2c", 0.5, 0.5, 0], ["Mg", "4j", 0.5, 0, 0.1176]], "relaxed_in": "r²SCAN", "before_relaxation": {"source": "a calculated one from the Alexandria database", "space_group": "Immm", "cell": {"a": 3.964, "b": 5.757, "c": 23.493}, "sites": [["Ca", "4i", 0, 0, 0.2339], ["La", "2a", 0, 0, 0], ["La", "4j", 0.5, 0, 0.3816], ["Mg", "2c", 0.5, 0.5, 0], ["Mg", "4j", 0.5, 0, 0.1176]]}}, "values": {"formation_energy_eV_per_atom": -0.046, "energy_above_hull_meV_per_atom": 48, "cohesive_energy_eV_per_atom": 2.68, "band_gap_eV": 0.0, "states_at_fermi_level_per_eV_per_atom": 0.98, "unenhanced_sommerfeld_coefficient_mJ_per_K2_per_mol_of_atoms": 2.31, "density_g_per_cm3": 3.46, "volume_Å3_per_atom": 34.17, "magnetic_order": "ferrimagnetic", "kind_of_order_is_decided_in_this_method": false, "net_moment_μB_per_formula_unit": 0.67, "dimensions_of_bonding": 3, "is_polar": false, "nearest_neighbours_Å": {"Ca–Mg": 3.4, "La–Mg": 3.43}, "neighbours": {"Ca": "2 Mg at 3.40 Å, 6 Ca (4 at 3.60 and 2 at 3.97 Å) and 4 La (2 at 3.99 and 2 at 4.04 Å)", "La1": "8 Mg (4 at 3.43 and 4 at 3.51 Å) and 6 La (2 at 3.97 and 4 at 4.03 Å)", "La2": "6 Mg (2 at 3.44 and 4 at 3.51 Å), 4 La (2 at 3.97 and 2 at 4.03 Å) and 4 Ca (2 at 3.99 and 2 at 4.04 Å)", "Mg1": "8 La (4 at 3.44 and 4 at 3.51 Å)", "Mg2": "2 Ca at 3.40 Å and 6 La (2 at 3.43 and 4 at 3.51 Å)"}, "shortest_distances_of_other_pairs_Å": {"Mg–Mg": 3.97}, "lowest_mixture_of_other_formulas": [{"formula": "CaLaMg2", "space_group": "Fm-3m", "share_of_atoms": 0.643, "formation_energy_eV_per_atom": -0.12, "structure_is_from": "the Materials Project"}, {"formula": "La4Mg", "space_group": "I4/mmm", "share_of_atoms": 0.268, "formation_energy_eV_per_atom": -0.065, "structure_is_from": "the Materials Project"}, {"formula": "Ca", "share_of_atoms": 0.089}], "energy_above_that_mixture_meV_per_atom": 48}, "repeats": [{"of": "relaxation and ground state", "report": ["VASP relaxed Ca₂La₃Mg₃ again in r²SCAN, from our DFT code's structure but with its own starting spins, with VASP's own PAW files and energies of the elements. Our DFT code's values are in brackets.", "It has space group Immm, with a = 3.956 Å (3.969 Å), b = 5.793 Å (5.799 Å), c = 23.780 Å (23.758 Å), and no atom shifted by more than 0.003 Å within the cell.", "Formation energy: −0.048 eV per atom (−0.046).", "Volume: 34.06 Å³ per atom (34.17).", "Gap: 0.00 eV (0.00).", "Net moment: 0.61 μB per formula unit (0.67).", "Largest site moment: 0.20 μB (0.19).", "Magnetism: undecided, since the lowest states are too close to rank with confidence. One has opposed spins and no net moment, and the results here are for another, which is ferrimagnetic, with a net moment of 0.61 μB per formula unit (μ₀M = 0.026 T). Spins are parallel out to 3.96 Å, and opposed in all of the La1–La2 pairs at 4.04 Å and in none of the La2–La2 pairs at 5.62 Å. The moments within atomic spheres, whose radii are about 0.4 of each atom's shortest bond and so grow with it, are Ca 0.12, La1 −0.20, La2 0.11 μB.", "This is the lowest state found from seven collinear starts. On the structure relaxed from parallel spins, rougher runs with fewer k-points give the states these energies in meV per La, by the share of La1–La1 pairs that are opposed: parallel, 0; all at 5.79 Å, +6.6; no moments, +35. With each relaxed and with the full k-points, the best other state whose large spins aren't parallel lies 4.5 meV per La higher."], "run_times": {"this_calculation": ["The learned potential PET-OMat, finite-difference Hessian to precondition DFT's relaxation, 2 runs: 8 s (16 atoms) and 10 s (8 atoms) on 4 vCPUs."]}}], "notes_on_the_results": {"notes": ["The magnetic order is undecided, since the lowest states are too close to rank with confidence."]}, "run_times": {"relaxation_and_ground_state": ["The learned potential PET-MAD, first guess at the structure, which DFT may not use (8 atoms): 15 s on 4 vCPUs (AMD EPYC).", "Our DFT code, r²SCAN single point, 4 runs (8 atoms): from 12 s (160 k-points, light settings) to 34 s (160 k-points, spin-polarised, light settings) on 4 vCPUs (AMD EPYC), summing to 96 s.", "Our DFT code, r²SCAN single point, 11 runs (spin-polarised): from 17 s (8 atoms, 240 k-points, light settings) to 6.2 min (32 atoms, 240 k-points) on 16 vCPUs (AMD EPYC), summing to 15 min.", "Our DFT code, r²SCAN relaxation (8 atoms, 160 k-points, spin-polarised, 5 steps): 29 s on 16 vCPUs (AMD EPYC).", "Our DFT code, r²SCAN single point with band energies (8 atoms, 960 k-points, bands at 142 k-points, spin-polarised): 74 s on 16 vCPUs (AMD EPYC).", "Together these used 4.6 vCPU-hours."]}}